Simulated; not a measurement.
{"formula": "Y2Ru", "space_group": "I4/mcm", "property": "relaxed structure and formation energy", "method": {"name": "r²SCAN", "program": "dft", "known_error": "On alloys and other crystals with few anions or none in our tests, it missed measured formation enthalpies by 0.05 eV per atom and volumes by 1.5% on average. Its competing phases and elements may have used one too. Put on one zero, their energies agreed within 0.13 meV per atom in nine of ten, but about one magnetic run in fifty ended in another state."}, "notes": ["A learned potential took the relaxation's first steps, and DFT finished it. No distortion of lower symmetry was looked for, except any that an order of spins or orbitals brings, so the crystal may be unstable against one.", "The hull is built from a list of measured and predicted phases of these elements, in the same method. Most of those were relaxed by a learned potential and then loosely by DFT, which in a few left the potential's cell as it was.", "In our tests the cohesive energies of 22 transition metals missed by 0.4 eV per atom on average, and a compound carries its elements' errors in proportion.", "The states at the Fermi level are averaged over about 0.1 eV.", "The formation energy is relative to hcp Y (ferromagnetic in r²SCAN, unlike the real metal; the moments lower it by about 40 meV per atom) and hcp Ru.", "Our list of phases has no other structure of this formula, so none was compared."], "structure": {"cell": {"a": 6.782, "c": 6.372}, "sites": [["Y", "8h", 0.1837, 0.6837, 0], ["Ru", "4a", 0, 0, 0.25]], "relaxed_in": "r²SCAN", "before_relaxation": {"source": "a calculated one from the Alexandria database", "space_group": "I4/mcm", "cell": {"a": 6.809, "c": 6.358}, "sites": [["Y", "8h", 0.182, 0.682, 0], ["Ru", "4a", 0, 0, 0.25]]}}, "values": {"formation_energy_eV_per_atom": -0.297, "energy_above_hull_meV_per_atom": 30, "cohesive_energy_eV_per_atom": 5.14, "band_gap_eV": 0.0, "states_at_fermi_level_per_eV_per_atom": 0.62, "unenhanced_sommerfeld_coefficient_mJ_per_K2_per_mol_of_atoms": 1.46, "density_g_per_cm3": 6.32, "volume_Å3_per_atom": 24.42, "magnetic_order": "none", "dimensions_of_bonding": 3, "is_polar": false, "nearest_neighbours_Å": {"Y–Ru": 2.95}, "neighbours": {"Y": "4 Ru at 2.95 Å and 7 Y (2 at 3.43, 4 at 3.51 and 1 at 3.52 Å)", "Ru": "8 Y at 2.95 Å and 2 Ru at 3.19 Å"}, "lowest_mixture_of_other_formulas": [{"formula": "Y7Ru3", "space_group": "Pnma", "share_of_atoms": 0.667, "formation_energy_eV_per_atom": -0.326, "structure_is_by_analogy": true}, {"formula": "Y3Ru2", "space_group": "I4/mmm", "share_of_atoms": 0.333, "formation_energy_eV_per_atom": -0.331, "structure_is_by_analogy": true}], "energy_above_that_mixture_meV_per_atom": 30}, "notes_on_the_results": {"notes": ["The relaxed crystal is itself among the listed phases, one from Alexandria.", "No lower state came from starting with parallel or opposed spins."]}, "run_times": {"relaxation_and_ground_state": ["The learned potential PET-MAD, first guess at the structure, which DFT may not use (6 atoms): 11 s on 4 vCPUs (AMD EPYC).", "r²SCAN single point, 16 runs: from 7 s (6 atoms, 6×6×6 k-mesh, light settings) to 40 s (12 atoms, 108 k-points, spin-polarised, light settings) on 4 vCPUs (AMD EPYC), summing to 5.3 min.", "r²SCAN relaxation (6 atoms, 256 k-points, 4 steps): 14 s on 4 vCPUs (AMD EPYC).", "r²SCAN single point with band energies (6 atoms, 7×7×7 k-mesh, bands at 149 k-points): 15 s on 4 vCPUs (AMD EPYC).", "Together these used 24 vCPU-minutes."]}}